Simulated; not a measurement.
{"material": "amorphous AlBO₃ on InGaP₂", "family": "amorphous insulators on silicon, germanium and other cubic channels", "design": {"channel": "InGaP2", "host": "B", "guest": "Al", "share": 0.5, "nitrogen": 0}, "what": "one periodic stack of amorphous AlBO₃ and InGaP₂(001), with two interfaces", "formula": "Al32Ga24In24B32O108P40", "method": "A stack is periodic, with two abrupt interfaces on InGaP₂(001), and has no native oxide, interlayer, hydrogen or fixed charge. Both of the channel's faces end in Ga and In. The insulator has just enough extra anions to take the electrons of the faces' cut bonds. The channel is an unstrained, ordered cell of eight atoms, and not a random alloy. The insulator was melted and quenched between the faces by the learned potential PET-MAD, with every mass set to 25 u, under restraints that keep the channel whole, its back bonds free of anions, the anions apart and the film unpolarised. Then r²SCAN relaxed it for up to about eight steps at one k-point, with the channel's inner planes held, and lined up the two sides by the potentials at their atoms. The insulator's edges are medians over 6 cells of the glass alone, which PET-MAD quenched and r²SCAN relaxed. They are from PBE0 with 1/ε∞ of exact exchange, in one snapshot of PET-MAD's zero-point and 300 K vibrations. The channel's edges are HSE06's at r²SCAN's lattice, with the valence edge raised as spin–orbit coupling raises r²SCAN's. The code is our DFT code, but for the channel's lattice and spin–orbit shift and the glass's ε∞, which are VASP's.", "check_against_measurements": {"summary": "This method failed its check, against internal photoemission from one group on 12 channels and photoemission from seven groups on silicon. Between channels, a change in the insulator's conduction edge over the channel's valence edge was 0.68 eV off (root mean square), where 0.5 was allowed and predicting no change gives 0.70. A change of insulator was 0.69 eV off for electrons, against 0.64, and 0.87 for holes, against 0.92. Without silica, both were about twice as far off as predicting no change. Against internal photoemission, the conduction edges of insulators other than silica lay 0.5 eV too low on silicon, on average, and 0.5 eV too high on germanium. Barriers for holes were 0.7 eV too high on average, and Al₂O₃'s and HfO₂'s on silicon 0.9 to 2.3 eV too high. Nine of the alloy channels weren't compared, SiGe among them. The channel's gap, which the barrier for electrons subtracts, is unchecked, as are the density, the permittivity and the bonds.", "properties": {}}, "caveats": ["The potential feels no long-range field, and it sets where the ions near the interface end up, and so the interface's dipole. Melting eight pairs again in r²SCAN moved their mean barriers by up to 0.7 eV, and the standard errors leave that out.", "A stack has a gap if r²SCAN gives it over 0.3 eV at its one k-point. The others are averaged in, and the mean is unsound if they are the majority.", "By our own rule, a cell is partly crystallised if its cations' strongest Bragg peak is over half a perfect crystal's. Glassy ones have 0.15 to 0.4 of it, and some lie between.", "The hybrid's gaps of these glasses can miss those of real films by about 2 eV either way. Silica's is 9.9 eV against a measured 8.9 (Afanas'ev and Stesmans, 2000)."], "this_stack": {"electron_barrier_ev": 3.633, "hole_barrier_ev": 3.108, "r2scan_gap_at_one_k_point_ev": 1.811}, "mean_of_all_stacks": {"electron_barrier_ev": 3.414, "hole_barrier_ev": 3.325, "percent_with_a_gap": 100.0}, "partly_crystallised": false, "strongest_bragg_peak_of_the_cations": 0.134, "mean_atom_of_the_channel_faces": {"bonds_to_insulator_anions": 2.188, "bonds_to_insulator_cations": 0.5, "bonds_along_the_face": 0.0, "share_with_under_four_bonds": 0.0}, "largest_force_left_ev_angstrom": 0.115, "quench_ps": 13.8, "structure_from_learned_potential": {"lattice_angstrom": [[11.355, 0.0, 0.0], [0.0, 11.355, 0.0], [0.0, 0.0, 35.711]], "sites_fractional": [["Ga", 0.024, 0.0011, 0.3906], ["In", 0.2254, 0.2423, 0.3883], ["Ga", 0.9464, 0.5265, 0.4086], ["In", 0.304, 0.786, 0.398], ["Ga", 0.5034, 0.0328, 0.395], ["In", 0.7707, 0.2188, 0.4039], ["Ga", 0.5391, 0.5056, 0.4024], ["In", 0.7059, 0.7598, 0.3945], ["P", 0.102, 0.3971, 0.3605], ["P", 0.385, 0.1414, 0.3528], ["P", 0.13, 0.8601, 0.3568], ["P", 0.4055, 0.6255, 0.3623], ["P", 0.6323, 0.3664, 0.3612], ["P", 0.8965, 0.1217, 0.3551], ["P", 0.5973, 0.894, 0.3534], ["P", 0.8673, 0.6433, 0.3596], ["Ga", 0.0059, 0.2588, 0.3182], ["In", 0.2517, 0.0014, 0.317], ["Ga", 0.0002, 0.7482, 0.3183], ["In", 0.2544, 0.5026, 0.3207], ["Ga", 0.5081, 0.2625, 0.3177], ["In", 0.7537, 0.003, 0.3168], ["Ga", 0.4993, 0.7504, 0.3165], ["In", 0.7503, 0.5003, 0.3192], ["P", 0.1144, 0.125, 0.2782], ["P", 0.3856, 0.375, 0.2782], ["P", 0.1144, 0.625, 0.2782], ["P", 0.3856, 0.875, 0.2782], ["P", 0.6144, 0.125, 0.2782], ["P", 0.8856, 0.375, 0.2782], ["P", 0.6144, 0.625, 0.2782], ["P", 0.8856, 0.875, 0.2782], ["Ga", 0.0, 0.0, 0.2385], ["In", 0.25, 0.25, 0.2385], ["Ga", 0.0, 0.5, 0.2385], ["In", 0.25, 0.75, 0.2385], ["Ga", 0.5, 0.0, 0.2385], ["In", 0.75, 0.25, 0.2385], ["Ga", 0.5, 0.5, 0.2385], ["In", 0.75, 0.75, 0.2385], ["P", 0.1144, 0.375, 0.1987], ["P", 0.3856, 0.125, 0.1987], ["P", 0.1144, 0.875, 0.1987], ["P", 0.3856, 0.625, 0.1987], ["P", 0.6144, 0.375, 0.1987], ["P", 0.8856, 0.125, 0.1987], ["P", 0.6144, 0.875, 0.1987], ["P", 0.8856, 0.625, 0.1987], ["Ga", 0.0, 0.25, 0.159], ["In", 0.25, 0.0, 0.159], ["Ga", 0.0, 0.75, 0.159], ["In", 0.25, 0.5, 0.159], ["Ga", 0.5, 0.25, 0.159], ["In", 0.75, 0.0, 0.159], ["Ga", 0.5, 0.75, 0.159], ["In", 0.75, 0.5, 0.159], ["P", 0.1144, 0.125, 0.1192], ["P", 0.3856, 0.375, 0.1192], ["P", 0.1144, 0.625, 0.1192], ["P", 0.3856, 0.875, 0.1192], ["P", 0.6144, 0.125, 0.1192], ["P", 0.8856, 0.375, 0.1192], ["P", 0.6144, 0.625, 0.1192], ["P", 0.8856, 0.875, 0.1192], ["Ga", 0.0023, 1.0, 0.0812], ["In", 0.2504, 0.2516, 0.0776], ["Ga", 0.9944, 0.5105, 0.0797], ["In", 0.2508, 0.7466, 0.0774], ["Ga", 0.5134, 0.9869, 0.083], ["In", 0.7556, 0.2454, 0.0796], ["Ga", 0.4971, 0.5044, 0.0801], ["In", 0.7556, 0.7456, 0.0769], ["P", 0.106, 0.3881, 0.0422], ["P", 0.4013, 0.1106, 0.0482], ["P", 0.1218, 0.8875, 0.0385], ["P", 0.3884, 0.6244, 0.0355], ["P", 0.6255, 0.389, 0.0429], ["P", 0.8945, 0.1202, 0.041], ["P", 0.6237, 0.8803, 0.039], ["P", 0.8969, 0.6328, 0.0327], ["Ga", 0.991, 0.2657, 0.0034], ["In", 0.2773, 0.0019, 0.0025], ["Ga", 0.9882, 0.807, 0.9955], ["In", 0.2606, 0.4781, 0.9993], ["Ga", 0.4966, 0.2612, 0.0155], ["In", 0.7585, 0.0065, 0.998], ["Ga", 0.5079, 0.7604, 0.9996], ["In", 0.7716, 0.4815, 0.998], ["O", 0.9291, 0.3283, 0.9179], ["O", 0.2712, 0.5934, 0.5145], ["O", 0.8436, 0.3122, 0.9855], ["Al", 0.2126, 0.4495, 0.5252], ["O", 0.0976, 0.4848, 0.4867], ["O", 0.4743, 0.2236, 0.8196], ["B", 0.5673, 0.5066, 0.6175], ["O", 0.8611, 0.8762, 0.9727], ["B", 0.7802, 0.6716, 0.5444], ["O", 0.2079, 0.6131, 0.7032], ["O", 0.7963, 0.7815, 0.556], ["O", 0.7569, 0.9349, 0.4956], ["O", 0.1423, 0.0187, 0.5578], ["B", 0.1316, 0.8428, 0.7591], ["Al", 0.6503, 0.6302, 0.9245], ["Al", 0.791, 0.4044, 0.6451], ["O", 0.4479, 0.9308, 0.9198], ["O", 0.8986, 0.44, 0.6078], ["Al", 0.8407, 0.3841, 0.459], ["O", 0.7026, 0.3243, 0.4503], ["O", 0.7088, 0.9095, 0.8316], ["Al", 0.2023, 0.0176, 0.8557], ["Al", 0.7333, 0.6316, 0.4677], ["O", 0.7872, 0.7165, 0.7622], ["Al", 0.3906, 0.8117, 0.7518], ["B", 0.6265, 0.9904, 0.8265], ["O", 0.1221, 0.7846, 0.6554], ["O", 0.7157, 0.2896, 0.9149], ["Al", 0.2607, 0.7677, 0.6301], ["O", 0.8718, 0.9219, 0.7224], ["O", 0.2839, 0.8026, 0.5147], ["Al", 0.2666, 0.0369, 0.4407], ["O", 0.761, 0.7055, 0.8959], ["O", 0.8406, 0.1052, 0.7005], ["O", 0.8199, 0.2642, 0.6582], ["Al", 0.4045, 0.2425, 0.8617], ["O", 0.6744, 0.8871, 0.4354], ["O", 0.09, 0.7704, 0.4893], ["O", 0.4312, 0.827, 0.798], ["O", 0.8256, 0.5126, 0.6772], ["B", 0.5953, 0.2197, 0.5344], ["O", 0.7136, 0.1854, 0.5358], ["O", 0.6226, 0.6511, 0.8316], ["Al", 0.4533, 0.8687, 0.5671], ["O", 0.1278, 0.3747, 0.902], ["O", 0.1198, 0.0789, 0.8203], ["B", 0.234, 0.3166, 0.5974], ["O", 0.8234, 0.7652, 0.4594], ["O", 0.2823, 0.3722, 0.5622], ["O", 0.8834, 0.6399, 0.6271], ["O", 0.9696, 0.9311, 0.4363], ["O", 0.2409, 0.8505, 0.7463], ["B", 0.2348, 0.9718, 0.5762], ["O", 0.5396, 0.2513, 0.5663], ["O", 0.273, 0.1138, 0.9591], ["B", 0.4162, 0.8936, 0.8272], ["B", 0.1549, 0.8844, 0.9226], ["O", 0.7461, 0.5156, 0.9424], ["O", 0.1929, 0.1928, 0.5027], ["O", 0.5107, 0.9655, 0.8422], ["B", 0.8754, 0.5599, 0.5984], ["O", 0.3538, 0.7265, 0.6716], ["O", 0.9865, 0.0475, 0.4938], ["O", 0.6609, 0.2943, 0.7979], ["Al", 0.9898, 0.3366, 0.5817], ["B", 0.2482, 0.3796, 0.9068], ["O", 0.2613, 0.8334, 0.93], ["O", 0.6682, 0.9885, 0.7121], ["O", 0.3276, 0.3605, 0.88], ["Al", 0.5622, 0.2615, 0.4552], ["O", 0.7103, 0.6366, 0.5148], ["O", 0.8394, 0.5793, 0.5632], ["O", 0.8472, 0.6967, 0.838], ["O", 0.8689, 0.119, 0.443], ["O", 0.3909, 0.668, 0.7334], ["O", 0.9303, 0.687, 0.6907], ["O", 0.9532, 0.9393, 0.6098], ["Al", 0.1706, 0.614, 0.4641], ["O", 0.8742, 0.9206, 0.8898], ["B", 0.3513, 0.4321, 0.4549], ["Al", 0.4138, 0.6312, 0.593], ["O", 0.8931, 0.2243, 0.5706], ["O", 0.0656, 0.0186, 0.676], ["B", 0.3246, 0.6977, 0.5259], ["Al", 0.4996, 0.7505, 0.6543], ["O", 0.0496, 0.7728, 0.7388], ["O", 0.0609, 0.42, 0.5448], ["O", 0.9235, 0.096, 0.9481], ["O", 0.0599, 0.8584, 0.9465], ["O", 0.462, 0.3972, 0.4409], ["O", 0.0419, 0.0827, 0.7578], ["Al", 0.0905, 0.704, 0.6951], ["B", 0.8154, 0.6308, 0.8692], ["O", 0.591, 0.6926, 0.9637], ["O", 0.5893, 0.4436, 0.8382], ["O", 0.5101, 0.1591, 0.8923], ["B", 0.783, 0.9985, 0.7117], ["Al", 0.7943, 0.8311, 0.8623], ["O", 0.1197, 0.3026, 0.6044], ["O", 0.2874, 0.5203, 0.4418], ["B", 0.0134, 0.4281, 0.5088], ["Al", 0.7304, 0.9136, 0.5433], ["O", 0.8309, 0.5149, 0.8721], ["B", 0.2718, 0.2412, 0.4804], ["B", 0.2067, 0.8237, 0.4838], ["Al", 0.3289, 0.2527, 0.9639], ["O", 0.8083, 0.0682, 0.6354], ["O", 0.5816, 0.1494, 0.4207], ["O", 0.8099, 0.0328, 0.5699], ["Al", 0.4271, 0.3334, 0.583], ["O", 0.3293, 0.2843, 0.6175], ["Al", 0.8901, 0.7682, 0.7338], ["B", 0.37, 0.875, 0.941], ["B", 0.048, 0.3311, 0.9276], ["O", 0.642, 0.0954, 0.8098], ["O", 0.3193, 0.1856, 0.4493], ["O", 0.6253, 0.6217, 0.4298], ["O", 0.4844, 0.9032, 0.7265], ["O", 0.5878, 0.9165, 0.5563], ["Al", 0.429, 0.0237, 0.882], ["O", 0.3024, 0.3626, 0.4856], ["O", 0.0849, 0.2915, 0.9617], ["O", 0.6949, 0.1212, 0.9582], ["B", 0.5879, 0.2064, 0.8096], ["B", 0.6628, 0.4111, 0.8084], ["Al", 0.5948, 0.2017, 0.9302], ["B", 0.7469, 0.8734, 0.4646], ["O", 0.32, 0.9123, 0.8495], ["B", 0.9353, 0.0407, 0.4602], ["O", 0.4241, 0.7058, 0.5487], ["Al", 0.0765, 0.9265, 0.6383], ["O", 0.0441, 0.6459, 0.4314], ["O", 0.5625, 0.5687, 0.8903], ["O", 0.8391, 0.5368, 0.4519], ["O", 0.1508, 0.0864, 0.4109], ["O", 0.2097, 0.9131, 0.6106], ["O", 0.2906, 0.3938, 0.9441], ["B", 0.8222, 0.1497, 0.6628], ["B", 0.8755, 0.6106, 0.665], ["O", 0.3088, 0.1208, 0.8707], ["B", 0.5826, 0.9002, 0.7065], ["O", 0.4802, 0.4807, 0.5903], ["B", 0.3167, 0.6627, 0.7045], ["B", 0.8048, 0.1566, 0.5584], ["O", 0.6064, 0.8225, 0.6782], ["O", 0.2513, 0.7515, 0.4515], ["B", 0.864, 0.0115, 0.6063], ["Al", 0.7419, 0.6363, 0.8], ["O", 0.6528, 0.4348, 0.6268], ["Al", 0.127, 0.0525, 0.5116], ["O", 0.9161, 0.364, 0.4161], ["O", 0.4296, 0.8015, 0.6125], ["O", 0.9153, 0.3722, 0.5006], ["O", 0.1287, 0.9604, 0.8951], ["B", 0.588, 0.5578, 0.8529], ["Al", 0.9886, 0.0413, 0.7153], ["Al", 0.8017, 0.4175, 0.9077], ["O", 0.7389, 0.4856, 0.792], ["O", 0.2057, 0.9556, 0.4779], ["O", 0.391, 0.8616, 0.9797], ["O", 0.5409, 0.62, 0.6296], ["O", 0.489, 0.2492, 0.9629], ["Al", 0.8271, 0.2138, 0.9442], ["O", 0.0844, 0.9024, 0.7885], ["O", 0.2674, 0.6384, 0.604], ["B", 0.0818, 0.0263, 0.789], ["O", 0.3757, 0.9526, 0.4182], ["Al", 0.9348, 0.9527, 0.9315], ["Al", 0.9823, 0.7789, 0.4542], ["O", 0.3456, 0.9744, 0.5636], ["O", 0.538, 0.2259, 0.5009], ["O", 0.3387, 0.3155, 0.0107]]}, "structure_after_r2scan": {"lattice_angstrom": [[11.355, 0.0, 0.0], [0.0, 11.355, 0.0], [0.0, 0.0, 35.711]], "sites_fractional": [["Ga", 0.0185, 0.9939, 0.3918], ["In", 0.2209, 0.2339, 0.3895], ["Ga", 0.9448, 0.5125, 0.4074], ["In", 0.2959, 0.7748, 0.3977], ["Ga", 0.4974, 0.0218, 0.394], ["In", 0.7658, 0.2035, 0.4044], ["Ga", 0.5337, 0.4964, 0.402], ["In", 0.703, 0.7496, 0.3937], ["P", 0.1003, 0.3906, 0.361], ["P", 0.3817, 0.1383, 0.353], ["P", 0.1258, 0.8553, 0.357], ["P", 0.403, 0.6196, 0.3617], ["P", 0.6298, 0.359, 0.3614], ["P", 0.8951, 0.116, 0.355], ["P", 0.5956, 0.8868, 0.353], ["P", 0.8666, 0.6368, 0.3597], ["Ga", 0.0036, 0.2556, 0.3183], ["In", 0.2481, 0.9977, 0.3174], ["Ga", 0.997, 0.7448, 0.3181], ["In", 0.2512, 0.4986, 0.321], ["Ga", 0.5056, 0.2595, 0.3176], ["In", 0.7507, 0.9994, 0.3168], ["Ga", 0.4962, 0.7465, 0.3163], ["In", 0.7462, 0.4958, 0.3194], ["P", 0.1144, 0.125, 0.2782], ["P", 0.3856, 0.375, 0.2782], ["P", 0.1144, 0.625, 0.2782], ["P", 0.3856, 0.875, 0.2782], ["P", 0.6144, 0.125, 0.2782], ["P", 0.8856, 0.375, 0.2782], ["P", 0.6144, 0.625, 0.2782], ["P", 0.8856, 0.875, 0.2782], ["Ga", 0.0, 0.0, 0.2385], ["In", 0.25, 0.25, 0.2385], ["Ga", 0.0, 0.5, 0.2385], ["In", 0.25, 0.75, 0.2385], ["Ga", 0.5, 0.0, 0.2385], ["In", 0.75, 0.25, 0.2385], ["Ga", 0.5, 0.5, 0.2385], ["In", 0.75, 0.75, 0.2385], ["P", 0.1144, 0.375, 0.1987], ["P", 0.3856, 0.125, 0.1987], ["P", 0.1144, 0.875, 0.1987], ["P", 0.3856, 0.625, 0.1987], ["P", 0.6144, 0.375, 0.1987], ["P", 0.8856, 0.125, 0.1987], ["P", 0.6144, 0.875, 0.1987], ["P", 0.8856, 0.625, 0.1987], ["Ga", 0.0, 0.25, 0.159], ["In", 0.25, 0.0, 0.159], ["Ga", 0.0, 0.75, 0.159], ["In", 0.25, 0.5, 0.159], ["Ga", 0.5, 0.25, 0.159], ["In", 0.75, 0.0, 0.159], ["Ga", 0.5, 0.75, 0.159], ["In", 0.75, 0.5, 0.159], ["P", 0.1144, 0.125, 0.1192], ["P", 0.3856, 0.375, 0.1192], ["P", 0.1144, 0.625, 0.1192], ["P", 0.3856, 0.875, 0.1192], ["P", 0.6144, 0.125, 0.1192], ["P", 0.8856, 0.375, 0.1192], ["P", 0.6144, 0.625, 0.1192], ["P", 0.8856, 0.875, 0.1192], ["Ga", 0.0023, 0.9986, 0.0808], ["In", 0.249, 0.2534, 0.0773], ["Ga", 0.9934, 0.5097, 0.0797], ["In", 0.2479, 0.7494, 0.0774], ["Ga", 0.5121, 0.9871, 0.083], ["In", 0.7548, 0.2453, 0.0798], ["Ga", 0.4956, 0.5044, 0.0803], ["In", 0.7541, 0.7461, 0.0769], ["P", 0.0977, 0.3831, 0.0415], ["P", 0.3988, 0.1108, 0.0485], ["P", 0.1141, 0.8836, 0.0374], ["P", 0.3832, 0.6226, 0.0366], ["P", 0.6218, 0.3863, 0.0432], ["P", 0.8883, 0.115, 0.0411], ["P", 0.6194, 0.8777, 0.0392], ["P", 0.8904, 0.6269, 0.0323], ["Ga", 0.9791, 0.2597, 0.0032], ["In", 0.2709, 0.0028, 0.0036], ["Ga", 0.9741, 0.7941, 0.9962], ["In", 0.2524, 0.4782, 0.0003], ["Ga", 0.4928, 0.2603, 0.0148], ["In", 0.7519, 0.0024, 0.9971], ["Ga", 0.5024, 0.7562, 0.0008], ["In", 0.764, 0.4741, 0.9972], ["O", 0.9144, 0.3196, 0.9173], ["O", 0.2563, 0.5752, 0.5141], ["O", 0.8301, 0.3019, 0.9849], ["Al", 0.2003, 0.4299, 0.5245], ["O", 0.0877, 0.465, 0.486], ["O", 0.4453, 0.2075, 0.8198], ["B", 0.5464, 0.4755, 0.623], ["O", 0.8491, 0.868, 0.9734], ["B", 0.7712, 0.6517, 0.5439], ["O", 0.179, 0.595, 0.7041], ["O", 0.7933, 0.7615, 0.5549], ["O", 0.7539, 0.9224, 0.4956], ["O", 0.1423, 0.9935, 0.5587], ["B", 0.1048, 0.8172, 0.7608], ["Al", 0.633, 0.616, 0.9252], ["Al", 0.7752, 0.3761, 0.6456], ["O", 0.4327, 0.9186, 0.9199], ["O", 0.882, 0.4179, 0.6083], ["Al", 0.8318, 0.3743, 0.4576], ["O", 0.6949, 0.3123, 0.4498], ["O", 0.6726, 0.8926, 0.8345], ["Al", 0.1723, 0.006, 0.8603], ["Al", 0.7288, 0.6201, 0.4667], ["O", 0.7484, 0.6991, 0.762], ["Al", 0.3602, 0.788, 0.7549], ["B", 0.5914, 0.9732, 0.8272], ["O", 0.0884, 0.7594, 0.6562], ["O", 0.7027, 0.2764, 0.9128], ["Al", 0.2272, 0.7382, 0.6329], ["O", 0.8407, 0.8967, 0.7222], ["O", 0.2812, 0.7832, 0.5146], ["Al", 0.263, 0.0229, 0.4409], ["O", 0.7386, 0.692, 0.8954], ["O", 0.8143, 0.0808, 0.7012], ["O", 0.8126, 0.2374, 0.6578], ["Al", 0.3807, 0.23, 0.8624], ["O", 0.6757, 0.8758, 0.4348], ["O", 0.0869, 0.7538, 0.4892], ["O", 0.3823, 0.8006, 0.8025], ["O", 0.8076, 0.4825, 0.6787], ["B", 0.5806, 0.2032, 0.5332], ["O", 0.6977, 0.1669, 0.5354], ["O", 0.5905, 0.6305, 0.8324], ["Al", 0.4494, 0.8346, 0.5689], ["O", 0.1115, 0.3737, 0.9025], ["O", 0.0836, 0.0519, 0.8242], ["B", 0.2181, 0.293, 0.5964], ["O", 0.8211, 0.7525, 0.4601], ["O", 0.268, 0.3549, 0.5621], ["O", 0.853, 0.6154, 0.6287], ["O", 0.9697, 0.9163, 0.437], ["O", 0.2108, 0.8229, 0.7453], ["B", 0.2282, 0.9426, 0.5791], ["O", 0.5222, 0.2322, 0.5649], ["O", 0.2681, 0.1146, 0.96], ["B", 0.377, 0.8741, 0.8304], ["B", 0.1361, 0.8708, 0.9269], ["O", 0.733, 0.5032, 0.9417], ["O", 0.1972, 0.1725, 0.5048], ["O", 0.4739, 0.9505, 0.8414], ["B", 0.8538, 0.5369, 0.5994], ["O", 0.3253, 0.7108, 0.6729], ["O", 0.9879, 0.0343, 0.4942], ["O", 0.6328, 0.2763, 0.7985], ["Al", 0.9736, 0.3172, 0.5808], ["B", 0.2318, 0.3754, 0.9078], ["O", 0.2451, 0.8313, 0.9357], ["O", 0.6386, 0.9685, 0.7132], ["O", 0.3104, 0.3503, 0.8812], ["Al", 0.5546, 0.2491, 0.454], ["O", 0.7032, 0.6192, 0.5137], ["O", 0.8218, 0.557, 0.5639], ["O", 0.8165, 0.6855, 0.8365], ["O", 0.8707, 0.1028, 0.4422], ["O", 0.3638, 0.647, 0.7344], ["O", 0.9006, 0.6623, 0.6925], ["O", 0.9406, 0.9253, 0.6083], ["Al", 0.1645, 0.5978, 0.4642], ["O", 0.8557, 0.9036, 0.8895], ["B", 0.3444, 0.4165, 0.4548], ["Al", 0.3977, 0.6083, 0.5963], ["O", 0.877, 0.2044, 0.5703], ["O", 0.0396, 0.9922, 0.6782], ["B", 0.314, 0.676, 0.5264], ["Al", 0.4781, 0.7174, 0.6589], ["O", 0.0165, 0.7538, 0.7406], ["O", 0.0475, 0.4013, 0.5442], ["O", 0.9074, 0.0823, 0.9469], ["O", 0.04, 0.8288, 0.9471], ["O", 0.4553, 0.3841, 0.4405], ["O", 0.0101, 0.0455, 0.7608], ["Al", 0.0597, 0.6841, 0.6974], ["B", 0.7919, 0.6185, 0.8683], ["O", 0.5799, 0.6824, 0.9647], ["O", 0.5668, 0.4224, 0.841], ["O", 0.4874, 0.1466, 0.8926], ["B", 0.7534, 0.9755, 0.7122], ["Al", 0.7688, 0.8187, 0.8629], ["O", 0.1037, 0.2796, 0.6029], ["O", 0.2791, 0.5036, 0.4416], ["B", 0.0016, 0.4108, 0.5081], ["Al", 0.7226, 0.8912, 0.5422], ["O", 0.8113, 0.5034, 0.8707], ["B", 0.2721, 0.2237, 0.4815], ["B", 0.2045, 0.8062, 0.4836], ["Al", 0.324, 0.2541, 0.964], ["O", 0.789, 0.0415, 0.636], ["O", 0.5783, 0.137, 0.4197], ["O", 0.7915, 0.014, 0.57], ["Al", 0.4114, 0.3136, 0.5827], ["O", 0.3131, 0.2568, 0.6159], ["Al", 0.8567, 0.7446, 0.7346], ["B", 0.3581, 0.8698, 0.9437], ["B", 0.0324, 0.3251, 0.9275], ["O", 0.611, 0.0769, 0.81], ["O", 0.3183, 0.17, 0.45], ["O", 0.6205, 0.6116, 0.4291], ["O", 0.4612, 0.8807, 0.7333], ["O", 0.5789, 0.8831, 0.5534], ["Al", 0.4026, 0.0123, 0.883], ["O", 0.2964, 0.347, 0.4857], ["O", 0.0697, 0.2836, 0.9611], ["O", 0.6803, 0.1129, 0.9575], ["B", 0.5584, 0.1888, 0.8097], ["B", 0.6354, 0.3925, 0.8097], ["Al", 0.5808, 0.192, 0.9288], ["B", 0.7461, 0.8609, 0.4644], ["O", 0.2869, 0.8977, 0.8548], ["B", 0.9362, 0.0263, 0.4607], ["O", 0.4099, 0.6763, 0.5503], ["Al", 0.0557, 0.9057, 0.6395], ["O", 0.0404, 0.6314, 0.4314], ["O", 0.542, 0.5509, 0.8926], ["O", 0.8344, 0.5263, 0.4502], ["O", 0.1471, 0.077, 0.4119], ["O", 0.1932, 0.8856, 0.6135], ["O", 0.2754, 0.3925, 0.9446], ["B", 0.8048, 0.1236, 0.6632], ["B", 0.8497, 0.5839, 0.6665], ["O", 0.2824, 0.11, 0.8719], ["B", 0.5552, 0.8758, 0.7114], ["O", 0.4651, 0.4596, 0.5928], ["B", 0.2878, 0.6446, 0.7058], ["B", 0.7881, 0.1373, 0.558], ["O", 0.5781, 0.7928, 0.6846], ["O", 0.2487, 0.735, 0.4514], ["B", 0.8471, 0.9926, 0.6059], ["Al", 0.7087, 0.6195, 0.8006], ["O", 0.6348, 0.4022, 0.6287], ["Al", 0.128, 0.033, 0.5127], ["O", 0.9089, 0.3512, 0.4152], ["O", 0.4376, 0.7615, 0.6132], ["O", 0.9024, 0.3573, 0.4996], ["O", 0.1024, 0.9533, 0.9016], ["B", 0.5625, 0.5378, 0.8549], ["Al", 0.9604, 0.013, 0.7172], ["Al", 0.786, 0.4055, 0.9064], ["O", 0.7076, 0.4689, 0.7924], ["O", 0.2047, 0.9383, 0.478], ["O", 0.3859, 0.8605, 0.9818], ["O", 0.5134, 0.5765, 0.6411], ["O", 0.483, 0.2508, 0.9622], ["Al", 0.814, 0.2033, 0.9433], ["O", 0.069, 0.8719, 0.7926], ["O", 0.2495, 0.6166, 0.6053], ["B", 0.0532, 0.9948, 0.7927], ["O", 0.3706, 0.9403, 0.4172], ["Al", 0.9233, 0.938, 0.9302], ["Al", 0.9794, 0.7641, 0.4541], ["O", 0.3415, 0.9398, 0.5696], ["O", 0.5262, 0.2124, 0.4993], ["O", 0.3361, 0.3181, 0.0105]]}, "definitions": "The barrier for holes is the channel's valence edge less the insulator's, and that for electrons is the insulator's conduction edge less the channel's. By our own rule, the glass's valence edge passes over one filled level for every 20 anions, which in oxides usually puts it 0.2 to 0.7 eV under the highest, and with nitrogen can put it further. Its conduction edge passes over up to as many empty levels that are spread over fewer than ten atoms.", "run_times": ["r²SCAN and HSE06 on the channel's crystal in our DFT code (8 atoms): 85 s on 16 vCPUs (Intel Xeon).", "melt, quench and vibrations of the glass with PET-MAD, 6 runs (130 atoms): 977 to 2,703 s each on 4 vCPUs (AMD EPYC, Intel Xeon).", "r²SCAN relaxation of the glass in our DFT code, 6 runs (130 atoms): 220 to 573 s each on 16 vCPUs (AMD EPYC, Intel Xeon).", "levels of the glass in our DFT code, once with HSE06 and twice with dielectric-dependent PBE0, 6 runs (130 atoms): 246 to 554 s each on 16 vCPUs (AMD EPYC, Intel Xeon).", "melt and quench of the insulator on the channel with PET-MAD, 10 runs (260 atoms): 550 to 1,714 s each on 16 vCPUs (AMD EPYC, Intel Xeon).", "r²SCAN relaxation of the stack in our DFT code, 10 runs (260 atoms): 220 to 495 s each on 16 vCPUs (AMD EPYC, Intel Xeon)."]}